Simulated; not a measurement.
{"material": "Ru₂P on 3C-SiC(001)", "family": "contacts to silicon carbide", "design": {"semiconductor": "3C-SiC", "face": "(001)", "contact": "Ru2P"}, "name": "Ru₂P on 3C-SiC(001)", "semiconductor": "3C-SiC", "semiconductor_face": "(001)", "contact": "Ru2P", "contact_structure": "relaxed from COD 9009203", "contact_space_group": "Pnma", "spin": "none, so any magnetic order is left out", "terminating_element": null, "segregated_element": null, "method": "Periodic cells of alternating semiconductor and contact, each with two interfaces and its own orientation of the contact, which takes the strain. The learned potential PET-MAD chose each cell's endings and arrangement. Our DFT code then relaxed all but the semiconductor's middle in r²SCAN (PAW, 480 eV). A barrier joins r²SCAN's Fermi level to the bulk's HSE06 band edges through the electrostatic potential in that middle, with spin–orbit coupling in the valence edge. It and the interface energy are means of the cell's two interfaces. The interface energy is against the bulk semiconductor and the strained contact, whose strain energy is the learned potential's, at the chemical potentials given, which are in the middle of any range that is left free, and against the pure element for any added atoms. That with no reservoir has each cell at the potentials that favour it least, of those that the two crystals allow. A relaxation has settled once its forces are under 0.12 eV/Å and the next step promises under 0.03 eV, or once they are under 0.35 eV/Å and two steps have gained under 0.03 eV.", "check_against_measurements": {"summary": "This method failed its comparison with measurements on such contacts. Against 8 published barriers of cleanly laid or reacted contacts on bare 6H-SiC, it was 0.39 eV off (root mean square), and 0.18 eV too high on average. Seven more, on oxygen-covered 3C-SiC, were 0.71 eV too low. Over all 15, the difference between two contacts was 0.51 eV off, which is worse than the 0.41 eV of predicting none, and had the right sign in only 12 of 23 pairs that differ by 0.2 eV or more. Most compounds, and interface energies, are unchecked. The calculated gaps are 0.11 to 0.14 eV under the measured ones in Hara's thesis (Kyoto University). So these values are this method's, and aren't known to be a real contact's.", "properties": {}}, "notes": ["with one cell, the barrier is that of the arrangement found, and another search could give a different one", "every interface is clean and at 0 K; the search lets the outer 3 to 4 Å of each crystal mix, which for a reactive metal can take up most or all of the contact, as that may be only 11 Å thick", "the search is short and can miss the lowest arrangement, and the barriers have no image lowering or band bending", "the k-mesh is shifted to leave out the zone's centre, so states at a band's very edge aren't sampled; a negative barrier means that the Fermi level lies in the band, and its size is rough", "VASP supplied the band edges' small steps from the k-mesh to the true extrema, and the spin–orbit shift"], "electron_barrier_eV": 0.58, "hole_barrier_eV": 1.65, "hse06_band_gap_eV": 2.22, "interface_energy_J_per_m2": 1.18, "interface_energy_with_no_reservoir_J_per_m2": 1.66, "values_are": "means over the cells", "cells_without_a_result": 0, "barrier_standard_error_eV": 0.27, "barrier_standard_error_is": "from the 0.27 eV by which such a contact's cells usually scatter", "chemical_potentials_against_the_elements_eV": {"Si": -0.36, "C": -0.36, "Ru": -0.33, "P": -0.66}, "cells": [{"contact_face": "(110)", "contact_strains_percent": [-1.5, -1.7], "area_angstrom2": 47.4, "formula": "C50P14Ru27Si57", "electron_barrier_eV": 0.58, "hole_barrier_eV": 1.65, "interface_energy_J_per_m2": 1.18, "rough_electron_barriers_at_the_semiconductors_upper_and_lower_faces_from_the_field_in_its_middle_eV": [0.73, 0.42], "k_mesh": [4, 4, 1], "largest_force_eV_per_angstrom": 0.088, "relaxation_settled": true, "thickest_mixed_layer_angstrom": 0.1, "contact_atoms": 41, "contact_atoms_over_3.6_angstrom_from_the_semiconductors": 23, "structure_from_the_learned_potential": {"lattice_angstrom": [[3.079, 6.157, 0.0], [-6.157, 3.079, 0.0], [1.295, -0.681, 35.913]], "species": ["Ru", "Ru", "Ru", "Ru", "P", "P", "Ru", "P", "P", "Ru", "Ru", "Ru", "Si", "Ru", "Si", "Si", "Si", "Si", "Si", "Si", "C", "C", "C", "C", "C", "Si", "Si", "Si", "Si", "Si", "C", "C", "C", "C", "C", "Si", "Si", "Si", "Si", "Si", "C", "C", "C", "C", "C", "Si", "Si", "Si", "Si", "Si", "C", "C", "C", "C", "C", "Si", "Si", "Si", "Si", "Si", "C", "C", "C", "C", "C", "Si", "Si", "Si", "Si", "Si", "C", "C", "C", "C", "C", "Si", "Si", "Si", "Si", "Si", "C", "C", "C", "C", "C", "Si", "Si", "Si", "Si", "Si", "C", "C", "C", "C", "C", "Si", "Si", "Si", "Si", "Si", "C", "C", "C", "C", "C", "Si", "Si", "Si", "Si", "Si", "C", "C", "C", "C", "C", "Si", "Si", "Si", "Si", "Si", "Ru", "Ru", "Ru", "Ru", "Ru", "Ru", "P", "P", "P", "P", "Ru", "Ru", "Ru", "Ru", "P", "P", "Ru", "Ru", "Ru", "Ru", "P", "P", "Ru", "Ru", "Ru", "Ru", "P", "P"], "cartesian_positions_angstrom": [[-3.728, 7.113, -17.562], [0.012, 0.758, -17.483], [-1.536, 4.988, -16.966], [-3.536, 3.105, -16.792], [-1.594, 7.26, -16.689], [0.619, 4.69, -16.379], [0.915, 7.008, -15.907], [-0.028, 1.674, -15.386], [-3.075, 4.85, -15.252], [-2.907, 8.611, -15.144], [1.428, 3.263, -14.573], [-1.496, 3.329, -14.459], [-3.702, 2.258, -14.484], [-1.386, 6.18, -14.358], [1.056, 5.546, -14.106], [2.981, 6.102, -12.646], [-3.054, 6.189, -12.616], [-0.0, 3.134, -12.603], [-2.81, 3.106, -12.476], [-0.186, 6.18, -12.33], [0.0, 1.523, -11.555], [-3.082, 4.646, -11.47], [-3.084, 7.709, -11.474], [-3.053, 1.589, -11.378], [-0.023, 4.597, -11.364], [-4.629, 4.616, -10.403], [-1.557, 7.736, -10.346], [-1.501, 1.536, -10.349], [1.544, 4.616, -10.348], [-1.559, 4.62, -10.315], [-4.62, 6.144, -9.282], [-4.629, 3.105, -9.268], [-1.548, 6.18, -9.263], [1.554, 6.158, -9.263], [-1.538, 3.072, -9.252], [0.002, 6.166, -8.174], [-3.086, 6.159, -8.171], [-3.083, 3.08, -8.169], [0.005, 3.081, -8.168], [0.002, 0.009, -8.161], [0.003, 4.624, -7.087], [-3.079, 4.62, -7.084], [-3.081, 7.699, -7.082], [-0.004, 7.7, -7.082], [0.001, 1.545, -7.076], [-1.538, 4.62, -5.992], [-1.541, 7.696, -5.988], [1.539, 4.622, -5.989], [-1.54, 1.544, -5.988], [-4.616, 4.62, -5.986], [-4.618, 3.079, -4.901], [1.539, 3.082, -4.901], [1.538, 6.16, -4.901], [-1.54, 3.082, -4.902], [-1.54, 6.157, -4.902], [0.0, 6.157, -3.81], [-3.079, 3.079, -3.81], [-3.079, 6.157, -3.81], [0.0, 0.0, -3.81], [0.0, 3.079, -3.81], [-3.079, 1.539, -2.721], [-3.079, 4.618, -2.721], [-3.079, 7.696, -2.721], [0.0, 1.539, -2.721], [0.0, 4.618, -2.721], [1.539, 4.618, -1.633], [-1.539, 1.539, -1.633], [-1.539, 4.618, -1.633], [-1.539, 7.696, -1.633], [-4.618, 4.618, -1.633], [1.539, 6.157, -0.544], [-1.539, 3.079, -0.544], [-1.539, 6.157, -0.544], [-4.618, 3.079, -0.544], [1.539, 3.079, -0.544], [-3.079, 6.157, 0.544], [0.0, 0.0, 0.544], [0.0, 3.079, 0.544], [0.0, 6.157, 0.544], [-3.079, 3.079, 0.544], [-3.079, 7.696, 1.633], [0.0, 1.539, 1.633], [0.0, 4.618, 1.633], [-3.079, 1.539, 1.633], [-3.079, 4.618, 1.633], [-1.539, 4.618, 2.721], [-1.539, 7.696, 2.721], [-4.618, 4.618, 2.721], [1.539, 4.618, 2.721], [-1.539, 1.539, 2.721], [-1.539, 6.157, 3.81], [-4.618, 3.079, 3.81], [1.539, 3.079, 3.81], [1.539, 6.157, 3.81], [-1.539, 3.079, 3.81], [-0.0, 3.073, 4.894], [0.001, 6.164, 4.905], [-3.076, 3.08, 4.91], [-3.08, 6.146, 4.909], [-0.001, -0.003, 4.893], [-0.004, 4.612, 5.972], [-3.086, 7.697, 5.979], [0.002, 1.532, 5.983], [-3.058, 1.551, 6.009], [-3.085, 4.607, 6.023], [-1.547, 7.698, 7.06], [1.524, 4.62, 7.062], [-1.515, 4.603, 7.091], [-4.652, 4.614, 7.105], [-1.5, 1.533, 7.11], [-1.514, 6.166, 8.111], [1.515, 3.1, 8.156], [-4.678, 3.067, 8.188], [1.524, 6.137, 8.176], [-1.464, 3.06, 8.226], [-3.068, 6.084, 9.164], [-3.086, 3.03, 9.196], [-0.019, 6.281, 9.292], [-3.147, 8.99, 9.322], [0.088, 3.306, 9.41], [-2.908, 4.517, 10.913], [-3.259, 1.699, 11.139], [-2.851, 7.304, 11.136], [-0.226, 5.094, 11.303], [-0.893, 0.506, 11.445], [0.954, 2.672, 11.636], [-4.8, 3.385, 11.764], [-1.356, 2.887, 11.778], [1.634, 4.764, 12.654], [-1.871, 5.98, 12.811], [-3.339, 4.311, 13.474], [-1.921, 8.172, 13.633], [-0.651, 3.494, 13.867], [0.141, 6.304, 13.963], [-4.981, 5.282, 14.63], [-2.538, 2.321, 14.559], [1.85, 4.385, 14.894], [-0.608, 1.002, 15.426], [-2.215, 5.704, 15.525], [-4.088, 3.388, 15.858], [0.03, 5.054, 16.053], [-2.417, 7.821, 16.289], [-1.381, 3.319, 16.534], [-0.077, 7.194, 16.837], [1.262, 2.596, 17.014], [1.891, 5.354, 17.489], [-3.001, 4.317, 17.779], [-0.59, 1.438, 17.797]]}, "structure_relaxed_in_r2scan": {"lattice_angstrom": [[3.079, 6.157, 0.0], [-6.157, 3.079, 0.0], [1.353, -0.601, 35.898]], "species": ["Ru", "Ru", "Ru", "Ru", "P", "P", "Ru", "P", "P", "Ru", "Ru", "Ru", "Si", "Ru", "Si", "Si", "Si", "Si", "Si", "Si", "C", "C", "C", "C", "C", "Si", "Si", "Si", "Si", "Si", "C", "C", "C", "C", "C", "Si", "Si", "Si", "Si", "Si", "C", "C", "C", "C", "C", "Si", "Si", "Si", "Si", "Si", "C", "C", "C", "C", "C", "Si", "Si", "Si", "Si", "Si", "C", "C", "C", "C", "C", "Si", "Si", "Si", "Si", "Si", "C", "C", "C", "C", "C", "Si", "Si", "Si", "Si", "Si", "C", "C", "C", "C", "C", "Si", "Si", "Si", "Si", "Si", "C", "C", "C", "C", "C", "Si", "Si", "Si", "Si", "Si", "C", "C", "C", "C", "C", "Si", "Si", "Si", "Si", "Si", "C", "C", "C", "C", "C", "Si", "Si", "Si", "Si", "Si", "Ru", "Ru", "Ru", "Ru", "Ru", "Ru", "P", "P", "P", "P", "Ru", "Ru", "Ru", "Ru", "P", "P", "Ru", "Ru", "Ru", "Ru", "P", "P", "Ru", "Ru", "Ru", "Ru", "P", "P"], "cartesian_positions_angstrom": [[-3.766, 7.098, -17.587], [0.009, 0.741, -17.499], [-1.583, 5.037, -16.996], [-3.566, 3.083, -16.787], [-1.67, 7.288, -16.66], [0.578, 4.702, -16.417], [0.964, 7.008, -15.884], [0.01, 1.605, -15.324], [-3.084, 4.857, -15.233], [-2.881, 8.583, -15.085], [1.411, 3.255, -14.58], [-1.526, 3.312, -14.442], [-3.664, 2.207, -14.487], [-1.348, 6.14, -14.383], [1.081, 5.516, -14.091], [2.969, 6.106, -12.611], [-3.043, 6.182, -12.641], [-0.006, 3.133, -12.599], [-2.804, 3.102, -12.469], [-0.17, 6.17, -12.33], [-0.0, 1.53, -11.532], [-3.079, 4.645, -11.466], [-3.082, 7.695, -11.469], [-3.054, 1.582, -11.373], [-0.018, 4.59, -11.353], [-4.622, 4.613, -10.395], [-1.558, 7.728, -10.344], [-1.505, 1.532, -10.34], [1.545, 4.61, -10.34], [-1.555, 4.614, -10.313], [-4.617, 6.142, -9.271], [-4.628, 3.096, -9.263], [-1.545, 6.173, -9.258], [1.556, 6.154, -9.254], [-1.539, 3.069, -9.244], [0.003, 6.162, -8.172], [-3.083, 6.154, -8.169], [-3.084, 3.075, -8.168], [0.006, 3.079, -8.167], [0.004, 0.006, -8.16], [0.004, 4.621, -7.083], [-3.077, 4.616, -7.08], [-3.079, 7.696, -7.08], [-0.004, 7.696, -7.079], [0.001, 1.543, -7.074], [-1.537, 4.618, -5.99], [-1.541, 7.694, -5.988], [1.54, 4.62, -5.989], [-1.541, 1.542, -5.988], [-4.616, 4.618, -5.987], [-4.618, 3.078, -4.901], [1.54, 3.08, -4.901], [1.539, 6.158, -4.9], [-1.539, 3.08, -4.9], [-1.539, 6.156, -4.9], [0.0, 6.157, -3.81], [-3.079, 3.079, -3.81], [-3.079, 6.157, -3.81], [0.0, 0.0, -3.81], [0.0, 3.079, -3.81], [-3.079, 1.539, -2.721], [-3.079, 4.618, -2.721], [-3.079, 7.696, -2.721], [0.0, 1.539, -2.721], [0.0, 4.618, -2.721], [1.539, 4.618, -1.633], [-1.539, 1.539, -1.633], [-1.539, 4.618, -1.633], [-1.539, 7.696, -1.633], [-4.618, 4.618, -1.633], [1.539, 6.157, -0.544], [-1.539, 3.079, -0.544], [-1.539, 6.157, -0.544], [-4.618, 3.079, -0.544], [1.539, 3.079, -0.544], [-3.079, 6.157, 0.544], [0.0, 0.0, 0.544], [0.0, 3.079, 0.544], [0.0, 6.157, 0.544], [-3.079, 3.079, 0.544], [-3.079, 7.696, 1.633], [0.0, 1.539, 1.633], [0.0, 4.618, 1.633], [-3.079, 1.539, 1.633], [-3.079, 4.618, 1.633], [-1.539, 4.618, 2.721], [-1.539, 7.696, 2.721], [-4.618, 4.618, 2.721], [1.539, 4.618, 2.721], [-1.539, 1.539, 2.721], [-1.539, 6.157, 3.81], [-4.618, 3.079, 3.81], [1.539, 3.079, 3.81], [1.539, 6.157, 3.81], [-1.539, 3.079, 3.81], [-0.002, 3.074, 4.892], [0.0, 6.163, 4.904], [-3.078, 3.08, 4.91], [-3.082, 6.148, 4.907], [-0.003, -0.001, 4.892], [-0.009, 4.61, 5.965], [-3.09, 7.698, 5.972], [-0.006, 1.535, 5.979], [-3.066, 1.551, 6.01], [-3.092, 4.607, 6.018], [-1.56, 7.696, 7.059], [1.519, 4.624, 7.047], [-1.523, 4.608, 7.082], [-4.662, 4.615, 7.099], [-1.505, 1.53, 7.11], [-1.527, 6.156, 8.107], [1.509, 3.106, 8.145], [-4.694, 3.07, 8.186], [1.521, 6.131, 8.172], [-1.477, 3.074, 8.226], [-3.094, 6.131, 9.179], [-3.118, 2.988, 9.188], [-0.023, 6.266, 9.288], [-3.16, 8.967, 9.338], [0.086, 3.316, 9.397], [-2.657, 4.49, 10.867], [-3.198, 1.688, 11.118], [-2.732, 7.268, 11.151], [-0.183, 5.104, 11.345], [-0.8, 0.458, 11.509], [1.026, 2.642, 11.545], [-4.688, 3.394, 11.701], [-1.24, 2.743, 11.806], [1.717, 4.675, 12.618], [-1.759, 6.034, 12.908], [-3.315, 4.358, 13.369], [-1.875, 8.236, 13.626], [-0.61, 3.559, 13.849], [0.255, 6.4, 13.992], [-4.91, 5.345, 14.599], [-2.506, 2.423, 14.52], [1.883, 4.456, 14.874], [-0.55, 1.09, 15.38], [-2.115, 5.788, 15.388], [-4.027, 3.511, 15.827], [0.08, 5.119, 16.071], [-2.36, 7.899, 16.233], [-1.369, 3.408, 16.528], [-0.075, 7.284, 16.872], [1.253, 2.698, 17.048], [1.97, 5.421, 17.474], [-2.989, 4.403, 17.753], [-0.577, 1.511, 17.769]]}}], "notes_on_the_results": {"notes": ["the search could add or remove atoms at the chemical potentials given, as if from a reservoir, and the interface energy includes what that gained; had the two crystals been their only source, with pure elements left over, the same cells would give 1.66 J/m², or less if those elements reacted in turn"]}, "run_times": ["structure search with the learned potential PET-MAD, 2 runs (148 to 223 atoms): 622 to 1,776 s each on 16 vCPUs (AMD EPYC, Intel Xeon).", "r²SCAN relaxation in our DFT code (148 atoms): 210 s on 16 vCPUs (AMD EPYC).", "r²SCAN single point in our DFT code (148 atoms): 400 s on 16 vCPUs (AMD EPYC)."]}